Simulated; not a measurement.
{"formula": "LiNiPaO4", "space_group": "Imma", "property": "magnetic ground state among collinear orders", "method": {"name": "r²SCAN+U (U = 2.4 eV on Ni)", "program": "dft", "known_error": "On oxides and halides with a U in our tests, it told rightly whether a magnet has a net moment or is an antiferromagnet in 158 of 184, missed measured ordered moments by 0.3 μB on average, and gave an order to 10 of 11 that really have none."}, "notes": ["The moments are spins alone, and a site's is that within a sphere whose radius is about 0.4 of its atom's shortest bond.", "A label such as O1 counts that element's sites, in the structure's order.", "The values with spin–orbit coupling rest on a further run, with no atom moved and the spins started along c. All the others leave it out.", "Few compounds of Pa have been made, so a missing competing phase is likelier than usual.", "In our tests on oxides of divalent Mn or Ni, the gap in r²SCAN with a U was mostly too narrow, by up to 1.8 eV.", "With spin–orbit coupling a gap in r²SCAN+U is usually too narrow, so it needn't be nearer the real one than the gap without."], "caution": "Some of these results are doubtful; see the notes after them.", "values": {"magnetic_order": "antiferromagnetic", "kind_of_order_is_decided_in_this_method": true, "net_moment_μB_per_formula_unit": 0.0, "site_moments_μB": {"Ni": [1.68, -1.68], "O1": [0.08, -0.08], "O2": [0.04, -0.04]}, "with_spin_orbit": {"sizes_of_spin_moments_μB": {"Ni": 1.68}}, "without_it_on_the_same_k_points": {"sizes_of_spin_moments_μB": {"Ni": 1.68}}, "list_of_orders": [{"order": "the ground state's order (spins opposed in none of the Ni–Ni pairs at 3.01 Å, all at 5.47 Å and none at 7.15 Å)", "energy_meV_per_magnetic_atom": -2.2}, {"order": "spins opposed in none of the Ni–Ni pairs at 3.01 Å, half at 5.47 Å and all at 7.15 Å", "energy_meV_per_magnetic_atom": -1.2}, {"order": "parallel spins", "energy_meV_per_magnetic_atom": 0}, {"order": "spins opposed in half of the Ni–Ni pairs at 3.01 Å, half at 5.47 Å and none at 7.15 Å", "energy_meV_per_magnetic_atom": 0.6}, {"order": "spins opposed in all of the Ni–Ni pairs at 3.01 Å, none at 5.47 Å and none at 7.15 Å", "energy_meV_per_magnetic_atom": 3.0}]}, "structure": {"cell": {"a": 6.021, "b": 7.145, "c": 8.282}, "sites": [["Li", "4e", 0, 0.25, 0.6176], ["Ni", "4c", 0.25, 0.25, 0.25], ["Pa", "4a", 0, 0, 0], ["O", "8h", 0, 0.0435, 0.2495], ["O", "8i", 0.2243, 0.25, 0.9951]], "relaxed_in": "r²SCAN+U (U = 2.4 eV on Ni)", "starting_structure": "a calculated one from the Alexandria database"}, "ground_state": {"method": "r²SCAN+U", "program": "dft", "energy_above_hull_meV_per_atom": 128}, "notes_on_the_results": {"notes": ["By their coarse meshes of k-points, the list's energies can be several meV off.", "Spins are parallel out to 3.01 Å, and opposed in all of the Ni–Ni pairs at 5.47 Å and in none at 6.02 Å. The spins form alternating (001) layers, 4.1 Å apart.", "This is the lowest state found from nine collinear starts. The list's distances and energies, per Ni, are from rougher runs with fewer k-points, on the structure relaxed from parallel spins. With the full k-points, and relaxed only where that promised a gain, this state lies 2.3 meV per Ni below parallel spins. Relaxing this order promised next to no gain, so its structure is the one to which the parallel start relaxed. The list leaves out further states, from +0.6 up."]}}